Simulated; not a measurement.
{"formula": "Sc4PdIn3", "space_group": "P4/mmm", "property": "magnetic moments under pressure", "method": {"name": "r²SCAN, from cells of slightly less and more volume with the shape and atoms relaxed, at 0 K", "program": "dft", "known_error": "In our tests of r²SCAN on three strongly magnetic metals, the net moment's fall with pressure was within 12% of the measured one in two of them, but three times too small in YFe₂, and in 29 crystals whose d ln m/d ln V was 1 or more, another meta-GGA found no magnetic order in half, and typically differed by a factor of two in the rest."}, "notes": ["The remaining notes are on the crystal's structure and ground state.", "r²SCAN can give a metal moments that are too large, or that the real one lacks, and can choose the wrong order."], "caution": "The crystal's structure or ground state is in some doubt; see the notes after the results.", "values": {"log_moment_slope_with_log_volume": -0.1, "hydrostatic_bulk_modulus_GPa": 79.1}, "structure": {"cell": {"a": 3.266, "c": 15.975}, "sites": [["Sc", "2g", 0, 0, 0.1026], ["Sc", "2g", 0, 0, 0.3672], ["Pd", "1c", 0.5, 0.5, 0], ["In", "1d", 0.5, 0.5, 0.5], ["In", "2h", 0.5, 0.5, 0.2354]], "relaxed_in": "r²SCAN", "starting_structure": "a calculated one from the Alexandria database"}, "ground_state": {"method": "r²SCAN", "program": "dft", "energy_above_hull_meV_per_atom": 38, "magnetic_order": "antiferromagnetic", "kind_of_order_is_decided_in_this_method": false}, "notes_on_the_results": {"notes": ["With 2% less and more volume (steps of 0.02 in ln V), and the shape and atoms relaxed, in the same magnetic order, the pressure changes by +1.65 and −1.52 GPa, which is a bulk modulus of 79.1 GPa. Each 1% of volume changes a by 0.32% and c by 0.35%.", "The integral of the spin density's size, which is 0.16 μB per atom, changes by +0.36% when squeezed and by −0.04% when stretched, so d ln m/d ln V is −0.10.", "The remaining notes are on the crystal's structure and ground state.", "The magnetic order is undecided, since the lowest states are too close to rank with confidence."]}, "run_times": {"this_property": ["r²SCAN relaxation in a fixed cell, 7 runs (16 atoms, 242 k-points, spin-polarised): from 11 s (1 step) to 80 s (4 steps) on 16 vCPUs, summing to 4.1 min."]}}